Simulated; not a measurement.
{"formula": "Rb2NiMnSe4", "space_group": "Fddd", "property": "altermagnetism and spin splitting", "method": {"name": "r²SCAN+rVV10", "program": "dft", "known_error": "Its classing of a given order agreed with a second analysis for all 137 antiferromagnets in our tests, so it is as sure as the calculated order and structure."}, "notes": ["The remaining notes are on the crystal's structure and ground state.", "Without a U, r²SCAN+rVV10 can turn an insulating sulfide or selenide with moments into a metal, as r²SCAN did GaV₄S₈ in our tests, though most such metals had no gap in HSE06 either.", "r²SCAN+rVV10 can give a metal moments that are too large, or that the real one lacks, and can choose the wrong order."], "values": {"is_altermagnet": false, "largest_spin_moment_within_a_sphere_μB": 3.23}, "structure": {"origin_choice": 2, "cell": {"a": 5.713, "b": 13.384, "c": 23.712}, "sites": [["Rb", "16g", 0.125, 0.125, 0.305], ["Ni", "8a", 0.125, 0.125, 0.125], ["Mn", "8b", 0.125, 0.125, 0.625], ["Se", "32h", 0.1277, 0.2784, 0.8193]], "relaxed_in": "r²SCAN+rVV10", "starting_structure": "a calculated one from the Alexandria database"}, "ground_state": {"method": "r²SCAN+rVV10", "program": "dft", "energy_above_hull_meV_per_atom": 65, "magnetic_order": "antiferromagnetic"}, "notes_on_the_results": {"notes": ["In the calculated order, spins are opposed in all of the Mn–Ni pairs at 2.86 Å. The real crystal's pattern can be another.", "It isn't an altermagnet, since an inversion takes one spin's atoms to the other's, which makes the two spins' bands the same at every k-point. None of the orders that were searched is one."]}}